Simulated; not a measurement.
{"series": "Loss of NCO from Ti(NCO)Z3 as a radical, in the gas", "what_changes": "the ligand Z, which stays", "about": "These values are gathered from the members' own records, and the series may have further members that aren't given here. A pair of members is compared in the methods that have both. The methods disagree on it if two put it in opposite orders, each by more than any stated margin, and it's otherwise too close to tell if one is within that margin. Signs are counted likewise. A percentage is null where the mean size is within the margin. Agreement between methods doesn't show that they're right.", "quantities": [{"quantity": "the reaction's enthalpy at 298 K, in kJ/mol", "methods_and_checks": ["Single points, in Gaussian bases, on PBE0-D3(BJ) structures, with shared vibrational and spin–orbit terms. CCSD(T) is in a triple-zeta basis, with MP2's correction to quadruple zeta. A member may never have been made. The check that follows covers only the members that are marked as within it. On 30 measured transition metals' bond enthalpies (nearly all to F, Cl or methyl, and none of them to Zr or Hf), ωB97M-V is off by a mean of 18 kJ/mol (4.8%), and passes the marks that were set beforehand."], "members": [{"member": "TiCl3(NCO) (Z = Cl)", "note": "ωB97M-V's reaction energy is 31 kJ/mol below CCSD(T)'s 402 (both electronic), so the main value is unsure.", "ωB97M-V": 361.8, "PBE0-D3(BJ)": 382.7, "r²SCAN-D4": 407.6, "ωB97M(2)": 394.2, "CCSD(T)": 393.3}, {"member": "Ti(NCO)4 (Z = NCO, isocyanato)", "note": "ωB97M-V's reaction energy is 30 kJ/mol below CCSD(T)'s 417 (both electronic), so the main value is unsure.", "ωB97M-V": 377.0, "PBE0-D3(BJ)": 397.9, "r²SCAN-D4": 420.9, "ωB97M(2)": 404.6, "CCSD(T)": 407.3}, {"member": "Ti(NCO)(NMe2)3 (Z = NMe2, dimethylamido)", "note": "ωB97M-V's reaction energy is 31 kJ/mol below CCSD(T)'s 508 (both electronic), so the main value is unsure.", "ωB97M-V": 466.1, "PBE0-D3(BJ)": 474.5, "r²SCAN-D4": 487.2, "ωB97M(2)": 495.7, "CCSD(T)": 497.5}, {"member": "Ti(NCO)(OMe)3 (Z = OMe, methoxo)", "ωB97M-V": 409.2, "PBE0-D3(BJ)": 421.1, "r²SCAN-D4": 438.7, "ωB97M(2)": 431.0, "CCSD(T)": 430.4}], "agreement": {"margin": 4.0, "all methods": {"on_each_member's_sign": {"agree": 4, "disagree": 0}, "on_each_pair's_order": {"agree": 6, "disagree": 0}}, "PBE0-D3(BJ) against ωB97M-V": {"on_each_member's_sign": {"agree": 4, "disagree": 0}, "on_each_pair's_order": {"agree": 6, "disagree": 0}, "mean_difference": 15.5, "mean_absolute_difference_as_percent_of_the_mean_size": 3.8, "mean_absolute_difference_in_changes_between_members_as_percent_of_their_mean_size": 13.5}, "r²SCAN-D4 against ωB97M-V": {"on_each_member's_sign": {"agree": 4, "disagree": 0}, "on_each_pair's_order": {"agree": 6, "disagree": 0}, "mean_difference": 35.1, "mean_absolute_difference_as_percent_of_the_mean_size": 8.7, "mean_absolute_difference_in_changes_between_members_as_percent_of_their_mean_size": 25.6}, "ωB97M(2) against ωB97M-V": {"on_each_member's_sign": {"agree": 4, "disagree": 0}, "on_each_pair's_order": {"agree": 6, "disagree": 0}, "mean_difference": 27.8, "mean_absolute_difference_as_percent_of_the_mean_size": 6.9, "mean_absolute_difference_in_changes_between_members_as_percent_of_their_mean_size": 9.8}, "CCSD(T) against ωB97M-V": {"on_each_member's_sign": {"agree": 4, "disagree": 0}, "on_each_pair's_order": {"agree": 6, "disagree": 0}, "mean_difference": 28.6, "mean_absolute_difference_as_percent_of_the_mean_size": 7.1, "mean_absolute_difference_in_changes_between_members_as_percent_of_their_mean_size": 9.3}}}, {"quantity": "the length of the bond that breaks, in Å", "methods_and_checks": ["Relaxed in PBE0-D3(BJ), in the DFT code. On 33 measured gas-phase bond lengths, PBE0-D3(BJ) is off by a mean of 0.009 Å (0.5%), and passes the marks that were set beforehand."], "members": [{"member": "TiCl3(NCO) (Z = Cl)", "PBE0-D3(BJ)": 1.849}, {"member": "Ti(NCO)4 (Z = NCO, isocyanato)", "PBE0-D3(BJ)": 1.866}, {"member": "Ti(NCO)(NMe2)3 (Z = NMe2, dimethylamido)", "PBE0-D3(BJ)": 1.958}, {"member": "Ti(NCO)(OMe)3 (Z = OMe, methoxo)", "PBE0-D3(BJ)": 1.926}]}]}